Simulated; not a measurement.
{"formula": "LaNiIrO6", "space_group": "P312", "property": "piezoelectric response", "method": {"name": "r²SCAN+U (U = 2.4 eV on Ni), from the Berry phases and stresses of strained cells, the Born charges and the vibrations at Γ, at 0 K", "program": "dft", "known_error": "In our tests of r²SCAN on three crystals like wurtzite, d₃₃ was 2 to 20% from the measured one, and a soft crystal's coefficients, or those whose electrons' and atoms' parts largely cancel, can be much further off; none of those tests was on a magnet."}, "notes": ["The coefficients are the independent ones of one domain, in Voigt's notation, with x along a and y in the plane of a and b. e is for a held strain, and d for a free crystal. Both change sign in the inverted crystal.", "The values leave out spin–orbit coupling.", "The remaining notes are on the crystal's structure and ground state.", "With spin–orbit coupling a gap in r²SCAN+U is usually too narrow, so it needn't be nearer the real one than the gap without.", "The magnetic orders were compared without spin–orbit coupling, which is strong on Ir, and can change which is lowest.", "r²SCAN+U can choose the wrong magnetic order, or give one to a crystal that really has none."], "caution": "The crystal's structure or ground state is in some doubt; see the notes after the results.", "values": {"largest_longitudinal_e_C_per_m2": null, "largest_longitudinal_d_pC_per_N": null, "largest_shear_d_pC_per_N": null, "size_of_hydrostatic_d_pC_per_N": null, "largest_longitudinal_g_mV_m_per_N": null, "largest_thickness_coupling_k2_percent": null, "largest_shear_thickness_coupling_k2_percent": null, "largest_clamped_film_e31f_C_per_m2": null, "largest_harvesting_figure_GPa": null, "e_C_per_m2": null, "d_pC_per_N": null}, "structure": {"cell": {"a": 5.102, "c": 5.193}, "sites": [["La", "1a", 0, 0, 0], ["Ni", "1d", "1/3", "2/3", 0.5], ["Ir", "1f", "2/3", "1/3", 0.5], ["O", "6l", 0.3718, 0.0044, 0.7056]], "relaxed_in": "r²SCAN+U (U = 2.4 eV on Ni)", "starting_structure": "a calculated one from the Alexandria database"}, "ground_state": {"method": "r²SCAN+U", "program": "dft", "energy_above_hull_meV_per_atom": 42, "magnetic_order": "antiferromagnetic", "kind_of_order_is_decided_in_this_method": false}, "notes_on_the_results": {"notes": ["No reliable coefficients were found. With the atoms free, the lowest eigenvalue of the elastic constants, which counts a shear's constant twice, is −14.1 GPa, and still −10.0 GPa with the vibrations and strains stiffened by their likely error, so in this method the structure is mechanically unstable. The lowest eigenvalue belongs to a strain in the proportions ε₁ = 0.4, ε₂ = −0.4, ε₃ = 0.1, ε₅ = 1, with x along a and y in the plane of a and b. What the strained cells gave in r²SCAN+U follows. Those numbers are for a cell that is held in this shape, and don't count as results. Elastic constants, with the atoms free and no field: C₁₁ = 209, C₁₂ = 130, C₁₃ = 100, C₃₃ = 176, C₄₄ = 36.7 and C₁₅ = −36.6 GPa. Piezoelectric stress coefficients, with x along a and y in the plane of a and b: e₁₄ = −0.60 and e₂₂ = −0.21 C/m².", "The remaining notes are on the crystal's structure and ground state.", "The magnetic order is undecided, since the states that were compared may fill their orbitals differently.", "In its magnetic order, a distortion strains the crystal by up to 1.6% and shifts atoms by up to 0.06 Å, which is averaged out in the structure that is given.", "The crystal has moments on Ir, which has no U, and in our tests on such compounds the gap in r²SCAN+U was typically a third of HSE06's."]}, "run_times": {"this_property": ["r²SCAN+U finite-difference Γ-point phonons with their ground state (18 atoms, 168 k-points, spin-polarised): 12 min on 16 vCPUs (AMD EPYC).", "r²SCAN+U single point with Berry-phase polarisation, 37 runs (18 atoms, spin-polarised): from 35 s (405 k-points) to 3.1 min (280 k-points) on 16 vCPUs, summing to 46 min.", "HSE06 single point (18 atoms, 36 k-points, spin-polarised): 7.0 min on 16 vCPUs (AMD EPYC).", "HSE06 DFPT permittivity and Born charges with their ground state (18 atoms, 36 k-points, further k-points of its own for the field's response, spin-polarised): 4.7 min on 32 vCPUs (AMD EPYC).", "Together these used 20 vCPU-hours."]}}